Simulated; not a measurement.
{"film": "TiAl", "face": "γ-TiAl(110)", "precursor": "TiCl4", "co_reactants": ["Al(C2H5)3"], "about": "A calculated cycle of thermal atomic layer deposition (ALD), in growth on one face of the film itself, so it says nothing of nucleation on another material. Its values are calculated, and use a measurement only where they say so. The precursor and the process may never have been tried, and volatility wasn't calculated. * marks an adsorbed species, (g) a gas and (s) a solid. Formulas show which atoms are joined, and no multiple bonds.", "caveat": "In rev-vdW-DF2's tests of this slab with Cl, CO and an adatom, a finer k-mesh than the energies' moved an energy of adsorption by up to 0.02 eV (1.3%), a wider cell (where the site was the same) by 0.02 eV (1.4%), and more held layers by 0.09 eV (6.0%), where the percentages are of those energies' mean size. The film is taken to be this form of the crystal, though it may grow in another, or be amorphous. The clean slab has no moment in rev-vdW-DF2, but r²SCAN+rVV10 has a magnetic state that is 5 meV an atom lower, which isn't used.", "series": ["Thermal ALD on γ-TiAl(110) with Al(C2H5)3, in which the metal's precursor changes", "Thermal ALD on γ-TiAl(110) from TiCl4, in which the co-reactant changes", "Thermal ALD from TiCl4 and Al(C2H5)3, in which the film or its face changes"], "conditions": "TiCl4 at 10 Pa for 2 s, then Al(C2H5)3 at 100 Pa for 10 s, each followed by 5 s in vacuum. Single Al(C2H5)3 units are in equilibrium with larger molecules, which are taken to land as such units with no barrier.", "method": {"slab": "The slab was cut from the crystal at rev-vdW-DF2's lattice (a = 2.808, c = 4.064 Å), and is 8.4 Å thick, with its lowest 57% of atoms held and Al outermost. Its indices are those of the usual four-atom cell, whose a is √2 times that one. In rev-vdW-DF2 it had the lowest surface energy, by only 1 to 3%, of 8 endings of 5 low-index faces that aren't polar, each in its smallest cell, at chemical potentials midway between those of the film's equilibria with its two neighbouring solids.", "dft": "Plane-wave PAW DFT in our DFT code. Each adsorbed fragment and each step was calculated alone on a slab about 11 to 14 Å wide. Learned potentials proposed poses and paths, and rev-vdW-DF2 gave the structures and the adsorbates' harmonic vibrations. r²SCAN+rVV10, optB88-vdW and RPBE are single points on those. optB88-vdW is close kin to rev-vdW-DF2, so their agreement shows little. RPBE has no dispersion, and can leave a molecule unbound on those structures, which acts as a false barrier to its landing, so its kinetics means little for bulky precursors. r²SCAN+rVV10 would make this slab a magnet, so for states with a moment it ran without spin, and rev-vdW-DF2's change with spin was added. ", "network": "The steps were listed by rule: the loss of each ligand, the scissions of small fragments, chosen transfers of H and of ligands, and the ways to volatile products. A step outside that list may be faster. A metal complex or silane that any of our cycles doses is taken only in the pose in which it lands, even where a step makes it on the face. Some have a form that is lower by 0.2 to about 2 eV, so such a step can be far too slow. No step here joins C* to C2*, which can matter. The co-reactant by itself runs on all this cycle's steps, which depend on the precursor's ligands, so its own deposit, and whether growth counts as self-limited, can differ greatly between cycles on one face.", "rates": "Harmonic transition-state theory, on the adsorbates' own modes less a saddle's lowest, with those under 50 cm⁻¹ raised to that, and ideal gases with their full entropy. There's no tunnelling, and equivalent paths count once. Diffusion and a molecule's landing in its adsorbed state are assumed to have no barrier. An atom joins or leaves a solid, with no barrier, as a bare adatom. On a flat face a lone one usually lies well above the solid, so the last ligand may leave more easily at a real step or island. A metal atom can also do so with one of the face's O, as at a kink, and in a further run with one halogen. Either can give etching, which may or may not be real. Where DFT's layers of a compound film's own elements, or of Al or Zn, gather into islands, atoms also pass straight between those and the solids, which can speed etching as well as growth, though a step's values are a lone adatom's. Other atoms first have to leave theirs.", "simulation": "Our own mean-field rate equations, with 15 sites a nm² and nothing fitted to measurements, ran from the clean face for up to 100 cycles. Residues can go on building up for thousands, so even a growth that isn't marked as still changing may later fall, or stop. By-products never return, one with a metal, Si or B but no C or H leaves no faster than its vapour pressure in that functional allows (where it isn't also a reactant, and the calculated solids and 100 Pa of O2 can make it up; RPBE's is often many powers of ten above the others', and can give false etching), and the face keeps its structure. In a cycle, residues stay on top and block the face, and a solid that their chemical potentials favour is only noted. The precursor was also run by itself, on the steps that all its cycles on this face share, and once more with its metal's carbides, nitrides, oxides and phosphides free to grow and one atomic layer of the film within reach. Any carbon of its own can also become graphite, with no barrier, in a third such run, and in no other. In those three its own O, and its N except on a nitride, are crowded as its other fragments are. No other solid has a surface of its own, so the model can miss the growth of an oxide that ends a real window. The cycles ended sooner only where they repeated exactly, or were very slow to integrate. Any others are marked as still changing if their deposit varied by over 5% plus 0.005 atoms a nm² in the last 30, unless they swing. A swing's mean can depend on the time steps. The metal and each calculated compound of the film's two elements can grow, with no barrier to nucleation or to mixing, though a bare metal atom reaches a compound only through its pure solid, and one atomic layer of the earlier film can react in each cycle, or in the whole of a reactant's run by itself. Many windows rest on that depth. Bare foreign adatoms that are under 1e-20 a site name no solid, unless the face also holds islands of them, or bare carbon chains.", "crowding": "A fragment's binding weakens as in DFT's layers of it, or of one with the same two or more atoms other than H, and steeply beyond the densest, which a small cell can make too sharp for a large ligand. Any other, and NH3, is raised by the layer's spreading pressure times its van der Waals footprint, and if it's volatile by at most its binding. Any attraction in DFT's layers is left out, unless single atoms gather into islands. A gas with a calculated vapour pressure counts as volatile above 1e-4 Pa, a sharp switch that can itself start or stop the growth. Only this cycle's own layers lend their curves, so another cycle on this face may crowd the same fragment differently. A molecule that may lie on top of the layer takes almost no room, so one that evaporates slowly can pile up past a layer. A metal complex's saddle is raised as its reactants are, and any other by the mean of its two sides. There are no hydrogen bonds between unlike species, so NH3 and H2O are hindered too much. In 5678 of our rev-vdW-DF2 calculations of a fragment or a saddle in a layer of another, made after this rule was chosen, the mean rise was 0.52 eV, and 0.80 eV by this rule, whose mean error was 0.50 eV (77% of the rises' mean size). 40% of those layers were of O, CO, Cl or F, and 75% on pure metals. A full layer can jam, since a step's products need their whole size in it, which can give a false lack of growth. Growth can be very sensitive to those sizes: making one residue 7% smaller cut one cycle's a hundredfold, and giving fragments that differ only in H their own sizes, in place of one, moved some onsets by over 200 K, in several functionals alike. The model also assumes that H crowds only H, that bare metal atoms crowd only each other, that a co-reactant's own O, N, halogen, Si, B, Al or Zn species crowd only each other (but for O beside a halide or oxide precursor), and that all the rest crowd each other. In DFT's layers those groups do crowd each other. The assumption stands in for a real layer's defects and for reactions on top of it, so the groups' amounts can add up to more than a real face holds. One further run has a single group."}, "checks_against_measurements": ["This model missed our pass mark against published processes (70% of each outcome right, and temperatures within 50 K, better than guessing their median and 75% in order). So did an earlier version, whose cases guided its changes. It ran at its own doses, on flat faces, and is fitted to no case, but wasn't built blind to any. Growth counted, self-limited or not, at any temperature that the paper tried, unless one foreign solid stayed favoured. The figures are rev-vdW-DF2's. Its new cases are too few for a pass. Of 6 processes that grew the metal, it grew it in 3, but all of those are just old cases with one more dose. In 6 that grew an oxide or a nitride, it grew no metal, but nothing else either. For 7 precursors, its temperatures of decomposition were a mean 219 K from the published ones (42% of the absolute temperature; +162 K with its sign), or 120 K (23%; +40 K) if their carbon can become graphite, against 85 K for guessing their median. Many of the published ones are only upper bounds, and one is disputed. On the old cases, which are no test of the changes, it grew the metal in 19 of the 24 that did (RPBE in 4, and rev-vdW-DF2 in 2 if every adsorbate crowds every other), and wrongly in 3 of the 11 that didn't. It was off by 78 K (16%; +58 K) in 18 lowest reported temperatures of growth, against 47 K for guessing, and by 267 K (50%; +255 K) in 8 of decomposition, or 126 K (24%; +37 K) with graphite, against 86 K. Temperatures outside 50 to 650 °C count as those ends, and without graphite 9 of the 15 precursors didn't decompose below 650 °C. Most of the processes that grew the metal burn the ligands of Ru, Rh or Ir, and none confirms the model's growth from a chloride, or of a silicide or an aluminide.", "Against the tabulated enthalpies of 26 whole reactions of 12 precursors (halides, carbonyls and RuO₄), for each molecule of precursor, the mean absolute error was 1.57 eV (47% of the mean size) in rev-vdW-DF2, 1.59 (47%) in r²SCAN+rVV10, 1.94 (57%) in optB88-vdW and 1.76 (52%) in RPBE. Every one was too far uphill in every method, so the methods' spread doesn't show this error. VASP repeated three of them in all but RPBE, and was a further 0.05 to 0.36 eV uphill (2% to 13% of the error). In rev-vdW-DF2, 93 differences between them of over 0.3 eV (5.1 on average) were 15% off, and 95% had the right sign. So rev-vdW-DF2 missed our pass mark (0.5 eV and 15%). For 3 that burn two precursors' ligands, the mean absolute error was 5.53 eV (8.9% of the mean size) in rev-vdW-DF2, 4.46 (7.1%) in r²SCAN+rVV10, 5.67 (9.1%) in optB88-vdW and 4.88 (7.8%) in RPBE. So rev-vdW-DF2 missed our pass mark (the same).", "Against 15 barriers of small molecules on Ru, Rh, Ir and NiAl, derived from measurements (three are those of functionals that match molecular beams, one of them RPBE), the mean absolute error was 0.41 eV (46% of the mean size) in rev-vdW-DF2, 0.50 (55%) in r²SCAN+rVV10, 0.35 (39%) in optB88-vdW and 0.16 (18%) in RPBE. On average rev-vdW-DF2 put the 7 from the gas 0.56 eV (77%) too low, the 5 splittings on the surface 0.29 eV (31%) too low and the 3 recombinations 0.28 eV (22%) too high. In rev-vdW-DF2, 29 differences between them of over 0.2 eV (0.87 on average) were 58% off, and 86% had the right sign. So rev-vdW-DF2 missed our pass mark (0.2 eV and 25%, with differences under 50% off and 85% right in sign). RPBE met it. Trends between faces are barely tested. No measured case had a halogen, a precursor or a large ligand, or was on Mo or a silicide.", "Against 9 binding energies of H, O and small molecules on Ru, Rh and Ir, derived from measurements, the mean absolute error was 0.33 eV (29% of the mean size) in rev-vdW-DF2, 0.49 (43%) in r²SCAN+rVV10, 0.33 (29%) in optB88-vdW and 0.29 (25%) in RPBE. In rev-vdW-DF2, all of them were too strong. RPBE's error is mostly that of NH₃ and two alkanes, which it binds too weakly or not at all. In rev-vdW-DF2, 7 differences between them of over 0.2 eV (0.61 on average) were 25% off, and 100% had the right sign. So rev-vdW-DF2 missed our pass mark (0.2 eV and 25%, with differences under 50% off and 85% right in sign). Trends between faces are barely tested. No measured case had a halogen, a precursor or a large ligand, or was on Mo or a compound."], "this_network": {"fragments": 39, "steps": {"with a saddle": 56, "with an estimated top": 3, "dropped, since a fragment of theirs falls apart by itself": 2}, "layers": 11}, "how_steps_are_given": "Each functional's list is the reaction energy and the barrier (electronic, in eV), and log10 of the rate constant per second at 200, 300 and 400 °C. All are for the bare face, and count from reactants that lie apart, so crowding changes them. A rate is the constant times each reactant's coverage, and a landing's is for one site at its dose's pressure. The bonds and the prefactor are rev-vdW-DF2's, and the prefactor goes with the electronic barrier at 300 °C. The lists of fastest steps rank only scissions, chosen transfers and desorption, and not additions or most other reverse steps, which may be faster.", "cycle": {"simulation": "rev-vdW-DF2's at 400 °C", "outcome": "no growth of TiAl, with solid TiC favoured", "route": "A closed route for one unit of film, which doesn't run at any useful rate. It's pieced together from the commonest steps in any of that simulation's cycles, with a preference for taking up a co-reactant and for ordinary by-products.", "net": {"reaction": "7/3 Al(C2H5)3(g) + TiCl4(g) → TiAl(s) + 4/3 AlCl3(g) + 7 C2H4(g) + 7/2 H2(g)", "electronic energy, and free energy at 200, 300 and 400 °C with each gas at 1 bar, in eV": {"rev-vdW-DF2": [6.17, -0.02, -1.1, -2.17], "r²SCAN+rVV10": [6.89, 0.71, -0.37, -1.44], "optB88-vdW": [6.26, 0.08, -1.0, -2.07], "RPBE": [5.42, -0.77, -1.85, -2.92]}, "agreement": "The functionals agree on the sign at 300 °C, where they differ by up to 1.48 eV, or 137% of its mean size.", "by_other_methods": {"about": "Enthalpy at 298 K, partly from measurement. The gases and the solid's free atoms are in each method, in Gaussians, with rev-vdW-DF2's vibrations. The atoms condense by their elements' measured enthalpies of sublimation (CRC Handbook, 2000), and a compound forms from its elements in rev-vdW-DF2. It has no spin–orbit coupling, whose lowering of a heavy atom would put deposition further downhill. No rate or simulation uses it. Against the tabulated enthalpies of 12 reductions of gaseous halides and oxides by H₂, the mean absolute error was 0.46 eV (20% of the mean size) in ωB97M-V, 0.55 (23%) in ωB97M(2) and 0.35 (15%) in CCSD(T). So ωB97M-V missed our pass mark (0.5 eV and 15%). On the 26 reactions by which the slabs' methods were checked, the mean absolute error was 0.72 eV (21% of the mean size) in ωB97M-V, 0.85 (25%) in ωB97M(2) and 0.32 (9.4%) in CCSD(T). On the 3 that burn ligands, the mean absolute error was 1.68 eV (2.7% of the mean size) in ωB97M-V, 1.68 (2.7%) in ωB97M(2) and 0.32 (2.1%) in CCSD(T) (on the 1 that gave a value). No scored case had Rh or Ir.", "enthalpy_at_25_°C_eV": {"CCSD(T)": 4.52, "ωB97M-V": 4.55, "ωB97M(2)": 4.99}}}, "doses": [{"dose": "TiCl4", "sum": "2/3 Al3Ti(s) + TiCl4(g) + Al* → 5/3 TiAl(s) + 4/3 AlCl3(g)", "steps": [{"step": "TiCl4(g) → TiCl4*", "rev-vdW-DF2": [-2.45, 0.0, 3.8, 3.7, 3.7], "r²SCAN+rVV10": [-2.63, 0.0, 3.8, 3.7, 3.7], "optB88-vdW": [-2.5, 0.0, 3.8, 3.7, 3.7], "RPBE": [-1.27, 0.0, 3.8, 3.7, 3.7]}, {"step": "1/2 Al3Ti(s) → 1/2 TiAl(s) + Al*", "times": "4/3", "reaction_energy_eV": {"rev-vdW-DF2": 0.63, "r²SCAN+rVV10": 0.73, "optB88-vdW": 0.59, "RPBE": 0.68}}, {"step": "TiCl4* + Al* → TiCl3* + AlCl*", "note": "Its top is the highest of several saddles.", "rev-vdW-DF2": [-0.37, 0.17, 10.7, 11.0, 11.2], "r²SCAN+rVV10": [-0.44, 0.22, 10.1, 10.5, 10.8], "optB88-vdW": [-0.36, 0.19, 10.4, 10.8, 11.0], "RPBE": [-0.64, 0.29, 9.4, 9.9, 10.3], "bonds_at_the_saddle": "Ti–Cl 2.46 Å, Cl–Al 2.89 Å", "log10_prefactor": 12.5}, {"step": "TiCl3* → TiCl2* + Cl*", "rev-vdW-DF2": [0.34, 0.4, 8.6, 9.3, 9.8], "r²SCAN+rVV10": [0.39, 0.47, 7.8, 8.7, 9.3], "optB88-vdW": [0.33, 0.39, 8.7, 9.4, 9.9], "RPBE": [0.25, 0.34, 9.2, 9.8, 10.3], "bonds_at_the_saddle": "Ti–Cl 3.30 Å", "log10_prefactor": 12.8}, {"step": "TiCl2* → TiCl* + Cl*", "rev-vdW-DF2": [0.8, 0.88, 3.3, 4.9, 6.0], "r²SCAN+rVV10": [0.91, 1.02, 1.7, 3.6, 4.9], "optB88-vdW": [0.79, 0.87, 3.3, 4.9, 6.1], "RPBE": [0.68, 0.88, 3.2, 4.8, 6.0], "bonds_at_the_saddle": "Ti–Cl 3.34 Å", "log10_prefactor": 12.6}, {"step": "TiCl* → Ti* + Cl*", "rev-vdW-DF2": [0.88, 0.96, 2.1, 3.9, 5.1], "r²SCAN+rVV10": [1.01, 1.1, 0.6, 2.6, 4.0], "optB88-vdW": [0.9, 0.96, 2.1, 3.9, 5.1], "RPBE": [1.01, 1.03, 1.4, 3.3, 4.6], "bonds_at_the_saddle": "Ti–Cl 3.87 Å", "log10_prefactor": 12.3}, {"step": "Al* + Cl* → AlCl*", "times": "1/3", "rev-vdW-DF2": [-0.84, 0.09, 11.3, 11.5, 11.7], "r²SCAN+rVV10": [-1.01, 0.11, 11.2, 11.4, 11.6], "optB88-vdW": [-0.84, 0.08, 11.5, 11.6, 11.7], "RPBE": [-0.95, 0.09, 11.4, 11.5, 11.7], "bonds_at_the_saddle": "Al–Cl 3.69 Å", "log10_prefactor": 12.4}, {"step": "AlCl* + Cl* → AlCl2*", "times": "4/3", "rev-vdW-DF2": [-0.24, 0.08, 11.5, 11.6, 11.7], "r²SCAN+rVV10": [-0.27, 0.09, 11.4, 11.5, 11.7], "optB88-vdW": [-0.24, 0.07, 11.6, 11.7, 11.8], "RPBE": [-0.21, 0.09, 11.4, 11.6, 11.7], "bonds_at_the_saddle": "Al–Cl 3.42 Å", "log10_prefactor": 12.3}, {"step": "AlCl2* + Cl* → AlCl3*", "times": "4/3", "rev-vdW-DF2": [-0.16, 0.06, 11.6, 11.7, 11.8], "r²SCAN+rVV10": [-0.22, 0.06, 11.6, 11.7, 11.8], "optB88-vdW": [-0.18, 0.05, 11.6, 11.7, 11.8], "RPBE": [-0.14, 0.11, 11.0, 11.2, 11.4], "bonds_at_the_saddle": "Al–Cl 3.12 Å", "log10_prefactor": 12.2}, {"step": "AlCl3* → AlCl3(g)", "times": "4/3", "rev-vdW-DF2": [2.0, 2.0, -4.1, -0.6, 1.9], "r²SCAN+rVV10": [2.12, 2.12, -5.4, -1.6, 1.0], "optB88-vdW": [2.0, 2.0, -4.1, -0.5, 1.9], "RPBE": [1.22, 1.22, 4.2, 6.3, 7.7], "log10_prefactor": 17.0}, {"step": "Ti* → Ti(s)", "reaction_energy_eV": {"rev-vdW-DF2": -0.58, "r²SCAN+rVV10": -0.61, "optB88-vdW": -0.57, "RPBE": -0.46}}, {"step": "3 Ti(s) + Al* → Ti3Al(s)", "times": "1/3", "reaction_energy_eV": {"rev-vdW-DF2": -1.37, "r²SCAN+rVV10": -1.55, "optB88-vdW": -1.34, "RPBE": -1.4}}, {"step": "1/2 Ti3Al(s) + Al* → 3/2 TiAl(s)", "times": "2/3", "reaction_energy_eV": {"rev-vdW-DF2": -0.91, "r²SCAN+rVV10": -1.05, "optB88-vdW": -0.88, "RPBE": -0.95}}]}, {"dose": "Al(C2H5)3", "sum": "2/3 TiAl(s) + 7/3 Al(C2H5)3(g) → 2/3 Al3Ti(s) + Al* + 7 C2H4(g) + 7/2 H2(g)", "steps": [{"step": "Al(C2H5)3(g) → Al(C2H5)3*", "times": "7/3", "rev-vdW-DF2": [-1.15, 0.0, 4.9, 4.8, 4.8], "r²SCAN+rVV10": [-1.34, 0.0, 4.9, 4.8, 4.8], "optB88-vdW": [-1.14, 0.0, 4.9, 4.8, 4.8], "RPBE": [0.12, 0.12, -3.0, -2.5, -2.2]}, {"step": "Al(C2H5)3* → Al(C2H5)* + 2 C2H5*, with no saddle by assumption", "times": "7/3", "note": "Many starts of Al(C2H5)3* fell apart as they relaxed on the learned potential PET-MAD, so the simulation lets it split and rejoin with no saddle, beside any path that has one. DFT didn't test that.", "reaction_energy_eV": {"rev-vdW-DF2": -0.31, "r²SCAN+rVV10": -0.2, "optB88-vdW": -0.34, "RPBE": -0.72}}, {"step": "Al(C2H5)* → Al* + C2H5*", "times": "7/3", "rev-vdW-DF2": [1.05, 1.17, 0.3, 2.4, 3.9], "r²SCAN+rVV10": [1.23, 1.34, -1.5, 0.9, 2.6], "optB88-vdW": [1.02, 1.17, 0.3, 2.4, 3.9], "RPBE": [1.11, 1.31, -1.2, 1.2, 2.9], "bonds_at_the_saddle": "Al–C 2.77 Å", "log10_prefactor": 12.7}, {"step": "C2H5* → C2H4* + H*", "times": "7", "rev-vdW-DF2": [0.22, 0.95, 3.5, 5.0, 6.1], "r²SCAN+rVV10": [0.14, 0.97, 3.3, 4.9, 6.0], "optB88-vdW": [0.35, 1.0, 2.9, 4.6, 5.7], "RPBE": [0.82, 1.17, 1.2, 3.1, 4.5], "bonds_at_the_saddle": "C–H 1.50 Å", "log10_prefactor": 13.4}, {"step": "C2H4* → C2H4(g)", "times": "7", "rev-vdW-DF2": [0.31, 0.31, 13.0, 13.1, 13.1], "r²SCAN+rVV10": [0.42, 0.42, 12.7, 13.1, 13.1], "optB88-vdW": [0.23, 0.23, 13.0, 13.1, 13.1], "RPBE": [-0.53, 0.0, 13.0, 13.1, 13.1], "log10_prefactor": 15.8}, {"step": "2 H* → H2*", "times": "7/2", "rev-vdW-DF2": [1.09, 1.64, -3.6, -0.4, 1.8], "r²SCAN+rVV10": [1.23, 1.78, -5.1, -1.7, 0.7], "optB88-vdW": [1.04, 1.61, -3.3, -0.1, 2.0], "RPBE": [0.81, 1.47, -1.8, 1.0, 3.1], "bonds_at_the_saddle": "H–H 0.78 Å", "log10_prefactor": 14.0}, {"step": "H2* → H2(g)", "times": "7/2", "rev-vdW-DF2": [0.05, 0.05, 11.7, 11.6, 11.5], "r²SCAN+rVV10": [0.04, 0.04, 11.8, 11.7, 11.6], "optB88-vdW": [0.06, 0.06, 11.6, 11.5, 11.5], "RPBE": [0.0, 0.0, 12.2, 12.0, 11.9], "log10_prefactor": 12.0}, {"step": "TiAl(s) + Al* → TiAl2(s)", "times": "2/3", "reaction_energy_eV": {"rev-vdW-DF2": -0.72, "r²SCAN+rVV10": -0.83, "optB88-vdW": -0.69, "RPBE": -0.77}}, {"step": "TiAl2(s) + Al* → Al3Ti(s)", "times": "2/3", "reaction_energy_eV": {"rev-vdW-DF2": -0.53, "r²SCAN+rVV10": -0.62, "optB88-vdW": -0.49, "RPBE": -0.59}}]}]}, "competing_reactions": {"fastest_steps_of_each_reactant_and_ligand": {"TiCl4*": [{"step": "TiCl4* + Al* → TiCl3* + AlCl*", "values": "as above"}, {"step": "TiCl4* → TiCl3* + Cl*", "rev-vdW-DF2": [0.47, 0.58, 7.4, 8.4, 9.2], "r²SCAN+rVV10": [0.56, 0.66, 6.5, 7.7, 8.5], "optB88-vdW": [0.48, 0.57, 7.4, 8.5, 9.2], "RPBE": [0.31, 0.47, 8.5, 9.4, 10.0], "bonds_at_the_saddle": "Ti–Cl 4.13 Å", "log10_prefactor": 13.5}, {"step": "TiCl4* + Al(C2H5)* + C2H5* → Al(C2H5)2Cl* + TiCl3*", "note": "No minimum was found for Al(C2H5)2*, whose pieces stand for it.", "rev-vdW-DF2": [0.34, 0.58, 5.9, 7.0, 7.8], "r²SCAN+rVV10": [0.34, 0.61, 5.7, 6.8, 7.6], "optB88-vdW": [0.36, 0.59, 5.8, 6.9, 7.7], "RPBE": [0.41, 0.74, 4.2, 5.6, 6.6], "bonds_at_the_saddle": "Ti–Cl 4.00 Å, Al–Cl 3.26 Å", "log10_prefactor": 12.1}, {"step": "TiCl4* → TiCl4(g)", "rev-vdW-DF2": [2.45, 2.45, -7.9, -3.6, -0.5], "r²SCAN+rVV10": [2.63, 2.63, -9.9, -5.2, -1.9], "optB88-vdW": [2.5, 2.5, -8.4, -4.0, -0.9], "RPBE": [1.27, 1.27, 4.6, 6.8, 8.3], "log10_prefactor": 17.9}], "Al(C2H5)3*": [{"step": "Al(C2H5)3* → Al(C2H5)* + 2 C2H5*", "note": "No minimum was found for Al(C2H5)2*, whose pieces stand for it.", "rev-vdW-DF2": [-0.31, 0.02, 12.5, 12.6, 12.6], "r²SCAN+rVV10": [-0.2, 0.03, 12.5, 12.5, 12.6], "optB88-vdW": [-0.34, 0.03, 12.5, 12.5, 12.6], "RPBE": [-0.72, 0.01, 12.7, 12.7, 12.7], "bonds_at_the_saddle": "Al–C 2.30 Å", "log10_prefactor": 12.8}, {"step": "Al(C2H5)3* → Al(C2H5)3(g)", "rev-vdW-DF2": [1.15, 1.15, 7.3, 9.3, 10.7], "r²SCAN+rVV10": [1.34, 1.34, 5.3, 7.6, 9.2], "optB88-vdW": [1.14, 1.14, 7.4, 9.4, 10.7], "RPBE": [-0.12, 0.0, 13.0, 13.1, 13.1], "log10_prefactor": 19.4}, {"step": "Al(C2H5)3* + TiCl4* → Al(C2H5)3Cl* + TiCl3*", "rev-vdW-DF2": [0.49, 1.08, 2.1, 4.1, 5.5], "r²SCAN+rVV10": [0.69, 1.27, 0.0, 2.4, 4.1], "optB88-vdW": [0.35, 0.98, 3.1, 5.0, 6.3], "RPBE": [-0.02, 0.94, 3.5, 5.3, 6.6], "bonds_at_the_saddle": "Ti–Cl 3.93 Å, Al–Cl 2.80 Å", "log10_prefactor": 13.6}], "C2H5*": [{"step": "C2H5* → CH3CH* + H*", "rev-vdW-DF2": [-0.56, 0.71, 6.6, 7.6, 8.3], "r²SCAN+rVV10": [-0.65, 0.69, 6.7, 7.7, 8.4], "optB88-vdW": [-0.44, 0.87, 4.9, 6.2, 7.1], "RPBE": [-0.04, 1.2, 1.4, 3.3, 4.6], "bonds_at_the_saddle": "C–H 1.50 Å", "log10_prefactor": 13.8}, {"step": "C2H5* → C2H4* + H*", "values": "as above"}, {"step": "C2H5* → CH2* + CH3*", "rev-vdW-DF2": [-0.17, 1.17, 0.8, 2.8, 4.3], "r²SCAN+rVV10": [-0.24, 1.16, 1.0, 3.0, 4.4], "optB88-vdW": [-0.15, 1.25, 0.0, 2.2, 3.7], "RPBE": [0.09, 1.49, -2.6, 0.1, 1.9], "bonds_at_the_saddle": "C–C 2.05 Å", "log10_prefactor": 13.2}]}, "the_precursor_alone": {"about": "One dose and purge of the precursor on the clean face at 400 °C, in rev-vdW-DF2's simulation.", "gases_given_off_less_taken_up_per_nm2": {"TiCl3(g)": 59, "TiCl4(g)": -51, "AlCl3(g)": 7.4, "AlCl(g)": 0.06}, "left_on_each_nm2": {"Cl*": 6.5}, "one_of_its_routes": "1/6 TiAl(s) + TiCl4(g) → 1/6 AlCl3(g) + 7/6 TiCl3(g)", "steps": [{"step": "TiCl4(g) → TiCl4*", "values": "as above"}, {"step": "TiCl4* → TiCl3* + Cl*", "times": "5/6", "values": "as above"}, {"step": "TiCl3* → TiCl3(g)", "times": "7/6", "rev-vdW-DF2": [2.77, 2.77, -11.0, -6.0, -2.6], "r²SCAN+rVV10": [2.72, 2.72, -10.5, -5.6, -2.3], "optB88-vdW": [2.75, 2.75, -10.9, -5.9, -2.5], "RPBE": [1.76, 1.76, -0.3, 2.8, 5.0], "log10_prefactor": 18.3}, {"step": "TiAl(s) → Ti(s) + Al*", "times": "1/6", "reaction_energy_eV": {"rev-vdW-DF2": 1.06, "r²SCAN+rVV10": 1.22, "optB88-vdW": 1.03, "RPBE": 1.1}}, {"step": "TiCl4* + Al* → TiCl3* + AlCl*", "times": "1/6", "values": "as above"}, {"step": "AlCl* + Cl* → AlCl2*", "times": "1/6", "values": "as above"}, {"step": "AlCl2* + Cl* → AlCl3*", "times": "1/6", "values": "as above"}, {"step": "AlCl3* → AlCl3(g)", "times": "1/6", "values": "as above"}, {"step": "Ti(s) → Ti*", "times": "1/6", "reaction_energy_eV": {"rev-vdW-DF2": 0.58, "r²SCAN+rVV10": 0.61, "optB88-vdW": 0.57, "RPBE": 0.46}}, {"step": "Ti* + Cl* → TiCl*", "times": "1/6", "rev-vdW-DF2": [-0.88, 0.07, 11.8, 11.9, 12.1], "r²SCAN+rVV10": [-1.01, 0.09, 11.7, 11.8, 11.9], "optB88-vdW": [-0.9, 0.06, 12.0, 12.1, 12.2], "RPBE": [-1.01, 0.02, 12.4, 12.4, 12.5], "bonds_at_the_saddle": "Ti–Cl 3.87 Å", "log10_prefactor": 12.6}, {"step": "TiCl* + Cl* → TiCl2*", "times": "1/6", "rev-vdW-DF2": [-0.8, 0.08, 11.2, 11.4, 11.5], "r²SCAN+rVV10": [-0.91, 0.12, 10.8, 11.1, 11.2], "optB88-vdW": [-0.79, 0.08, 11.2, 11.3, 11.4], "RPBE": [-0.68, 0.2, 9.9, 10.3, 10.6], "bonds_at_the_saddle": "Ti–Cl 3.34 Å", "log10_prefactor": 12.1}, {"step": "TiCl2* + Cl* → TiCl3*", "times": "1/6", "rev-vdW-DF2": [-0.34, 0.07, 11.7, 11.8, 11.9], "r²SCAN+rVV10": [-0.39, 0.08, 11.5, 11.7, 11.8], "optB88-vdW": [-0.33, 0.06, 11.8, 11.9, 12.0], "RPBE": [-0.25, 0.09, 11.4, 11.5, 11.7], "bonds_at_the_saddle": "Ti–Cl 3.30 Å", "log10_prefactor": 12.4}]}, "by_thermodynamics": {"about": "Each reactant's most favourable overall reaction by itself or with the film, whatever its rate, among the calculated solids and this network's gases, by rev-vdW-DF2's free energy at 300 °C.", "TiCl4": {"reaction": "2 TiAl(s) + TiCl4(g) → TiAl2(s) + 2 TiCl2(s)", "electronic energy, and free energy at 200, 300 and 400 °C with each gas at 1 bar, in eV": {"rev-vdW-DF2": [-1.79, -0.57, -0.33, -0.1], "r²SCAN+rVV10": [-1.97, -0.75, -0.51, -0.28], "optB88-vdW": [-1.98, -0.76, -0.52, -0.29], "RPBE": [0.27, 1.49, 1.73, 1.96]}, "agreement": "The functionals disagree on the sign at 300 °C, where they differ by up to 2.25 eV, or 291% of its mean size."}, "Al(C2H5)3": {"reaction": "28 TiAl(s) + Al(C2H5)3(g) → 29/2 TiAl2(s) + 15/2 TiH2(s) + 6 TiC(s)", "electronic energy, and free energy at 200, 300 and 400 °C with each gas at 1 bar, in eV": {"rev-vdW-DF2": [-17.39, -15.99, -15.47, -14.96], "r²SCAN+rVV10": [-18.5, -17.09, -16.57, -16.07], "optB88-vdW": [-17.31, -15.91, -15.38, -14.88], "RPBE": [-11.81, -10.41, -9.89, -9.38]}, "agreement": "The functionals agree on the sign at 300 °C, where they differ by up to 6.68 eV, or 47% of its mean size."}}, "decomposition_in_the_gas": {"method": "Single points in Gaussian bases in our DFT code, on PBE0-D3(BJ) structures, for the single steps that a search with the learned potential OrbMol-v2 found likeliest. Saddles have transition-state theory's rates, and bonds that break without one a ceiling, from rejoining at every collision. The rates are for 10 Pa of the vapour in 100 Pa of N2, and are forward ones alone, so less is lost where the products rejoin. Surfaces, chains and routes of several steps aren't counted, and can be far faster. Against 5 measured rates of silanes' and aluminium alkyls' eliminations at high pressure, the rates were off by a mean factor of 18.1 in ωB97M-V, 19.8 in PBE0-D3(BJ) and 86.0 in r²SCAN-D4. As free-energy barriers, in ωB97M-V, 8 differences between them of over 0.2 eV (0.68 on average) were 29% off, and 100% had the right sign. So ωB97M-V missed our pass mark (tenfold, with differences under 50% off and 85% right in sign). No transition metal's rate was checked, nor the slowing at low pressure. These rates aren't in the simulation.", "TiCl4": {"fastest_at_400_°C": "TiCl4 → TiCl3 + Cl", "log10 of a ceiling on the calculated channels' forward rate per second at 200, 300 and 400 °C": {"ωB97M-V": [-22.1, -15.8, -11.4], "PBE0-D3(BJ)": [-23.9, -17.2, -12.6], "r²SCAN-D4": [-27.6, -20.2, -15.1], "ωB97M(2)": [-24.8, -17.9, -13.2], "CCSD(T)": [-24.4, -17.6, -13.0]}}, "Al(C2H5)3": {"fastest_at_400_°C": "Al(C2H5)3 → AlH(C2H5)2 + C2H4", "log10 of the calculated channels' forward rate per second at 200, 300 and 400 °C": {"ωB97M-V": [-1.5, 1.0, 2.8], "PBE0-D3(BJ)": [-0.8, 1.6, 3.3], "r²SCAN-D4": [0.5, 2.6, 4.2], "ωB97M(2)": [-2.0, 0.6, 2.4], "CCSD(T)": [-1.8, 0.8, 2.6]}}}}, "simulated_growth": {"about": "Simulated every 25 °C. Growth is the metal's atoms a nm² in the last cycle, and counts from 0.15. It's unlimited, as in chemical vapour deposition, if it's over 30 or if a dose of the precursor by itself still deposits over a quarter as much after 200 to 1,900 s of it, on the shared steps, which lack any traps or routes that this cycle's add. That deposit may then still be changing, by tenfold or more. What one reactant deposits otherwise is named at about that share, and etching is a net loss of the metal. Such rates assume an endless supply of gas. Self-limited growth needn't be saturated, since the cycle may clear the residues that stop a reactant by itself. A window is where growth is self-limited, the metal's share of the deposit is within 9 at.% of the film's, the precursor doesn't go on depositing with its residues, and no foreign solid is named. One is named only if it's favoured at the end of every dose (in unlimited growth, of the precursor's), among the elements and the incomplete set of compounds, nearly all binary, that were calculated. The face also has to hold over one atom a nm² of each of its foreign elements, even if only in whole ligands, so a solid may be favoured within a window too. Of several, the one that gains most for each of its atoms is named, though another may be more stable. All four functionals put every checked deposition from a halide, a carbonyl or RuO4 too far uphill, by about half of its enthalpy's mean size, so a lack of growth, or etching, may be false even where they agree.", "doubt": "TiCl3 leaves as fast as its vapour pressure in the model allows at 175 to 200 °C in rev-vdW-DF2; 200 °C in r²SCAN+rVV10; 225 °C in optB88-vdW. That rate is an upper bound, and the pressure can be several powers of ten off, so any etching, onset or end of growth there is unsure. Up to 400 °C the film is etched as TiCl3 in only some functionals (175 to 400 °C in RPBE), so that may be their error. At 175 °C that gas's vapour pressure is about 1e-6 Pa in rev-vdW-DF2, 1e-7 Pa in r²SCAN+rVV10, 1e-7 Pa in optB88-vdW and 1e9 Pa in RPBE. Near or below the simulated amounts of C* and Cl*, DFT's layers rebuild the face or react, so their saturation is unsure, and a real face may go on reacting.", "rev-vdW-DF2": {"outcomes": {"50 to 400 °C": "no growth of TiAl, with solid TiC favoured", "425 °C": "no growth of TiAl, with solid C favoured", "450 to 500 °C": "no growth of TiAl, with solid C favoured; the co-reactant by itself, from the clean face, goes on depositing its own metal", "525 to 650 °C": "the cycles deposit an excess of the co-reactant's metal, with solid C favoured; the co-reactant by itself, from the clean face, goes on depositing its own metal"}, "°C": [100, 150, 200, 250, 300, 350, 400], "Ti in a cycle": [0, 0.013, 0, 0, 0, 0, 0], "Al in a cycle": [0, 0.006, 0, 0, 0.017, 0.024, 0], "Ti from the precursor alone": [0, -0.05, -0.081, "etches all within reach", "etches all within reach", "etches all within reach", "etches all within reach"], "still_changing_in_the_last_cycle": "75 and 350 to 400 °C", "earlier_cycles_that_did_grow_where_the_last_doesn't,_if_ten_or_more": {"100 °C": 10}, "at_400_°C_where_the_cycles_give_no_growth": {"left_on_each_nm2": {"Al*": 11, "Al(C2H5)*": 4.5}, "most_limiting_step": "C2H2* → C2H2(g), in the dose and purge of Al(C2H5)3. Its barrier on the bare face is 2.66 eV. Made ten times faster both ways, it raises the growth a few cycles later from 8.5e-05 to 0.029, the most of 23 tried that pile up no residue. Over the last 20 of 200 more cycles the mean growth is 0.029 with that haste, and 9.9e-05 without."}}, "r²SCAN+rVV10": {"outcomes": {"50 to 450 °C": "no growth of TiAl, with solid TiC favoured", "475 to 500 °C": "no growth of TiAl, with solid C favoured", "525 to 550 °C": "no growth of TiAl, with solid C favoured; the co-reactant by itself, from the clean face, goes on depositing its own metal", "575 to 650 °C": "the cycles deposit an excess of the co-reactant's metal, with solid C favoured; the co-reactant by itself, from the clean face, goes on depositing its own metal"}, "°C": [100, 150, 200, 250, 300, 350, 400], "Ti in a cycle": [0.01, 0, 0, 0, 0, 0, 0], "Al in a cycle": [0, 0, 0, 0, 0, 0.013, 0.015], "Ti from the precursor alone": [0, 0, -0.04, "etches all within reach", "etches all within reach", "etches all within reach", "etches all within reach"], "still_changing_in_the_last_cycle": "425 °C", "at_400_°C_where_the_cycles_give_no_growth": {"most_limiting_step": "C2H2* → C2H2(g), in the dose and purge of Al(C2H5)3. Its barrier on the bare face is 2.85 eV. Made ten times faster both ways, it raises the growth a few cycles later from 6.4e-07 to 4.5e-06, the most of 29 tried that pile up no residue. Over the last 20 of 200 more cycles the mean growth is 1.1e-05 with that haste, and 2e-08 without."}}, "optB88-vdW": {"outcomes": {"50 to 400 °C": "no growth of TiAl, with solid TiC favoured", "425 °C": "no growth of TiAl, with solid TiC favoured; the co-reactant by itself, from the clean face, goes on depositing its own metal", "450 to 500 °C": "no growth of TiAl, with solid C favoured; the co-reactant by itself, from the clean face, goes on depositing its own metal", "525 to 650 °C": "the cycles deposit an excess of the co-reactant's metal, with solid C favoured; the co-reactant by itself, from the clean face, goes on depositing its own metal"}, "°C": [100, 150, 200, 250, 300, 350, 400], "Ti in a cycle": [0.017, 0, 0, 0, 0, 0, 0], "Al in a cycle": [0, 0, 0, 0.0061, 0.048, 0.028, 0], "Ti from the precursor alone": [0, -0.075, 0, "etches all within reach", "etches all within reach", "etches all within reach", "etches all within reach"], "atoms from Al(C2H5)3 alone, in one dose after a long exposure of the clean face": [0, 0.011, 0, 0.0054, 0, 0, 0.062], "still_changing_in_the_last_cycle": "100 and 150 °C", "earlier_cycles_that_did_grow_where_the_last_doesn't,_if_ten_or_more": {"100 °C": 19}, "at_400_°C_where_the_cycles_give_no_growth": {"left_on_each_nm2": {"Al*": 11, "Al(C2H5)*": 4.6}, "most_limiting_step": "C2H2* → C2H2(g), in the dose and purge of Al(C2H5)3. Its barrier on the bare face is 2.60 eV. Made ten times faster both ways, it raises the growth a few cycles later from 0.0013 to 0.75, the most of 23 tried that pile up no residue. Over the last 20 of 200 more cycles the mean growth is 0.75 with that haste, and 0.0013 without."}}, "RPBE": {"outcomes": {"50 to 125 °C": "no growth of TiAl", "150 to 175 °C": "etching", "200 °C": "etching, with solid TiC favoured", "225 to 350 °C": "etching, with solid C favoured; a dose converts or removes nearly all of the main solid within reach, so the amounts may depend on that assumed depth", "375 to 650 °C": "etching, with solid C favoured; a dose converts or removes nearly all of the main solid within reach, so the amounts may depend on that assumed depth; the co-reactant by itself, from the clean face, goes on depositing its own metal"}, "°C": [100, 150, 200, 250, 300, 350, 400], "Ti in a cycle": [-0.027, -0.52, -5.4, -7.5, -7.5, -7.5, -7.5], "Al in a cycle": [-0.027, -0.52, -5.4, -7.5, -7.5, -7.5, -7.5], "Ti from the precursor alone": [-0.019, "etches all within reach", "etches all within reach", "etches all within reach", "etches all within reach", "etches all within reach", "etches all within reach"], "atoms from Al(C2H5)3 alone, in one dose after a long exposure of the clean face": [0, 0.0053, 0.0098, 0.02, 0.044, 0.14, 0.22], "at_125_°C_where_the_cycles_give_no_growth": {"left_on_each_nm2": {"TiCl2*": 2.8, "Al(C2H5)*": 0.099}}}, "rev-vdW-DF2, if every adsorbate crowds every other": {"50 to 75 °C": "no growth of TiAl, with solid TiH2 favoured", "100 to 275 °C": "no growth of TiAl, with solid TiC favoured", "300 to 350 °C": "etching, with solid TiC favoured", "375 °C": "etching, with solid C favoured; a dose converts or removes nearly all of the main solid within reach, so the amounts may depend on that assumed depth", "400 to 425 °C": "etching, with solid C favoured; a dose converts or removes nearly all of the main solid within reach, so the amounts may depend on that assumed depth; the co-reactant by itself, from the clean face, goes on depositing its own metal", "450 to 575 °C": "etching; a dose converts or removes nearly all of the main solid within reach, so the amounts may depend on that assumed depth; the co-reactant by itself, from the clean face, goes on depositing its own metal", "600 to 650 °C": "etching, with solid C favoured; a dose converts or removes nearly all of the main solid within reach, so the amounts may depend on that assumed depth; the co-reactant by itself, from the clean face, goes on depositing its own metal"}, "rev-vdW-DF2, if a metal atom can join or leave the film with one halogen, as at a kink": {"50 to 400 °C": "no growth of TiAl, with solid TiC favoured", "425 °C": "no growth of TiAl, with solid C favoured", "450 to 500 °C": "no growth of TiAl, with solid C favoured; the co-reactant by itself, from the clean face, goes on depositing its own metal", "525 to 650 °C": "the cycles deposit an excess of the co-reactant's metal, with solid C favoured; the co-reactant by itself, from the clean face, goes on depositing its own metal"}}, "one_simulated_cycle": {"about": "Cycle 100 of rev-vdW-DF2's simulation at 400 °C, on each nm². Only the largest amounts are given.", "doses": [{"dose": "TiCl4", "gases_given_off_less_taken_up": {"C2H4(g)": 0.095, "TiCl4(g)": -0.084, "TiCl3(g)": 0.084, "AlCl(g)": 0.071, "H2(g)": 0.053, "Al(C2H5)2Cl(g)": 0.0053}, "left_after_its_purge": {"C*": 12, "Al*": 11, "Al(C2H5)*": 4.4}, "change_in_solids": {}}, {"dose": "Al(C2H5)3", "gases_given_off_less_taken_up": {"C2H4(g)": 0.22, "H2(g)": 0.12, "Al(C2H5)3(g)": -0.11, "C2H2(g)": 0.0065}, "left_after_its_purge": {"C*": 12, "Al*": 11, "Al(C2H5)*": 4.5}, "change_in_solids": {}}], "atoms_still_piling_up_in_each_cycle": {"Al": 0.032, "H": 0.027, "C": 0.011}}, "simulated_window_up_to_400_°C": {"rev-vdW-DF2": "none", "r²SCAN+rVV10": "none", "optB88-vdW": "none", "RPBE": "none", "agreement": "No functional has one.", "rev-vdW-DF2, if every adsorbate crowds every other": "none", "rev-vdW-DF2, if a metal atom can join or leave the film with one halogen, as at a kink": "none"}}